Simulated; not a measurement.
{"formula": "KBaAg2Te4", "space_group": "I4mm", "property": "orbital make-up of the electronic states", "method": {"name": "r²SCAN+rVV10, with Löwdin's projections of the states", "program": "our DFT code", "known_error": "In our tests on 61 crystals, our DFT code and VASP agreed within 0.05 eV on a centre and 1 point on a share nine times in ten, but another choice of orbitals often changes a share by 10 to 60% of itself, and typically moves a centre by 0.1 eV, or by 0.3 for an early metal's d and 0.7 for a metal's p."}, "notes": ["Our DFT code projects the states on free atoms' orbitals, made orthogonal by Löwdin's method, and our own script averages over energy, so counts and shares are approximate.", "A shell's centre is the mean energy of the middle 80% of its filled states, over all its element's atoms, and its marks are the means around their 10% and 90% points. Its count includes its share of the bonds, so a formally empty shell has one too.", "Energies are from the Fermi level, and states are counted down to −12 eV, or −17 for K 3p, Ba 5p, Te 5s and Te 5p. A shell may have gaps between its marks, so its centre is a mean and needn't be a level. Weight in a distant band can pull a mark far out, and the centre too.", "Densities of states are of both spins, and are converged to about 5%, except beside narrow peaks and in dips. Those at the Fermi level are averaged over about 0.1 eV, so beside a steep edge they take in its tail.", "The empty d shell of K isn't projected on, though those of Ca, Sr and Ba are. So the other atoms' figures take in part of that weight, and can read up to about a fifth higher than they would beside one of those three.", "The rest of the states lies in shells that aren't named, such as most elements' outer s, or in no orbital, as between the atoms. Most metals' empty p shells aren't projected on, so their neighbours' counts and shares take in part of that weight.", "The empty d shell of Ba is projected on for the shares, and not for the counts.", "The d shell of Ba is wide enough to take in part of the neighbours' states, so its weight at the Fermi level can be too high.", "These states are calculated without spin–orbit coupling, which would split Ba 5p and Te 5p."], "values": {"filled_shells": {"K 3p": {"electrons_per_atom": 6.0, "centre_eV": -13.98, "lower_mark_eV": -14.0, "upper_mark_eV": -13.9}, "Ag 4d": {"electrons_per_atom": 9.9, "centre_eV": -4.03, "lower_mark_eV": -4.8, "upper_mark_eV": -2.5}, "Ba 5p": {"electrons_per_atom": 6.0, "centre_eV": -13.39, "lower_mark_eV": -13.6, "upper_mark_eV": -12.4}, "Te 5s": {"electrons_per_atom": 1.9, "centre_eV": -10.9, "lower_mark_eV": -12.3, "upper_mark_eV": -7.9}, "Te 5p": {"electrons_per_atom": 4.7, "centre_eV": -2.41, "lower_mark_eV": -4.7, "upper_mark_eV": -0.6}}, "states_at_the_fermi_level_per_eV_per_atom": 0.24, "mean_states_per_eV_per_atom_in_ranges_from_the_fermi_level": {"−1.5 to 0 eV": 0.65, "−0.3 to 0 eV": 0.37, "0 to 0.3 eV": 0.13, "0 to 1.5 eV": 0.11}, "shares_at_the_fermi_level_percent": {"Te 5p": 82, "Ag 4d": 11, "Ba 5d": 2, "Te 5s": 2, "the rest": 3}, "states_at_the_fermi_level_per_eV_per_atom_of_its_element": {"Ag 4d": 0.1, "Ba 5d": 0.045, "Te 5s": 0.01, "Te 5p": 0.39}}, "structure": {"cell": {"a": 4.527, "c": 23.955}, "sites": [["K", "2a", 0, 0, 0], ["Ag", "4b", 0, 0.5, 0.1302], ["Ba", "2a", 0, 0, 0.7629], ["Te", "2a", 0, 0, 0.2089], ["Te", "2a", 0, 0, 0.5594], ["Te", "4b", 0, 0.5, 0.3794]], "relaxed_in": "r²SCAN+rVV10", "starting_structure": "a calculated one from the Materials Project"}, "ground_state": {"method": "r²SCAN+rVV10", "program": "our DFT code", "energy_above_hull_meV_per_atom": 0, "magnetic_order": "none"}, "notes_on_the_results": {"notes": ["Within 1.5 eV of the Fermi level the density of states, per eV and atom and averaged over about 0.1 eV, is highest (1.00) at −0.90 eV. It stays above half of that from −2.48 to −0.58 eV, which reaches beyond those 1.5 eV. Within 1.5 eV of the Fermi level it is lowest (0.097) at +0.75 eV.", "The remaining notes are on the crystal's structure and ground state.", "Spin–orbit coupling takes the ground state's density of states at the Fermi level from 0.24 to 0.18 per eV per atom."]}, "run_times": {"this_property": ["Our DFT code, r²SCAN+rVV10 single point with density of states, 2 runs (8 atoms, 8×8×8 k-mesh, 15×15×15 k-mesh for the density of states): 57 to 97 s each on 16 vCPUs.", "Of these, the runs added for the analysis of the shells (methods run: r²SCAN+rVV10) used 15 vCPU-minutes.", "Of these, the runs added for the analysis of the Fermi level (methods run: r²SCAN+rVV10) used 26 vCPU-minutes.", "A calculation may also rest on runs that weren't added for it."]}}